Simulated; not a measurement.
{"formula": "RbMnCmWO6", "space_group": "P2_1", "property": "orbital make-up of the electronic states", "method": {"name": "r²SCAN+U (U = 1.7 eV on Mn and 3 eV on W), with Löwdin's projections of the states", "program": "our DFT code", "known_error": "In our tests on eleven compounds of Cr to Ni, VASP's U, which acts on other orbitals than our DFT code's, gave the d states 1 to 9 points more of the valence edge, in one made the lowest empty state another band's, and moved the d states' centre up by up to 0.4 eV and the anion's p down by up to 0.6 in the five where those were compared, while another choice of orbitals often changes a share by 10 to 60% of itself."}, "notes": ["Our DFT code projects the states on free atoms' orbitals, made orthogonal by Löwdin's method, and our own script averages over energy, so counts and shares are approximate.", "A shell's centre is the mean energy of the middle 80% of its filled states, over all its element's atoms, and its marks are the means around their 10% and 90% points. Its count includes its share of the bonds, so a formally empty shell has one too.", "What a shell has below the lowest energy that is counted, as in the 2s bands of N, O and F, is left out, so its count can be short.", "Energies are from the valence-band top, and states are counted down to −12 eV, or −17 for Rb 4p. A shell may have gaps between its marks, so its centre is a mean and needn't be a level. Weight in a distant band can pull a mark far out, and the centre too.", "The U lowers the filled states of the shell that it acts on and raises the empty ones, so these figures depend on its size.", "In reality the 5f states of Cm are much changed by spin–orbit coupling and by correlation, which are left out, so their figures are only a rough guide.", "The shares of the highest filled and the lowest empty state are means over any states that are degenerate with them. Those within 0.3 eV can differ, since a flatter band nearby can outweigh that state.", "The rest of the states lies in shells that aren't named, such as most elements' outer s, or in no orbital, as between the atoms. Most metals' empty p shells aren't projected on, so their neighbours' counts and shares take in part of that weight.", "The d shell of Cm is wide enough to take in part of the neighbours' states, so its weight in the filled states can be too high.", "These states are calculated without spin–orbit coupling, which would split Rb 4p and W 5d.", "The remaining notes are on the crystal's structure and ground state.", "Nearly all the compounds of Cm from which the hull is built are copies of like elements' compounds, so a missing competing phase is likelier than usual.", "In our tests on oxides, the gap in r²SCAN with a U missed measured ones by 0.5 eV on average, and was about as often too wide as too narrow.", "r²SCAN+U can choose the wrong magnetic order, or give one to a crystal that really has none."], "caution": "The crystal's structure or ground state is in some doubt; see the notes after the results.", "structure": {"cell": {"a": 5.477, "b": 5.578, "c": 9.382, "beta": 92.25}, "sites": [["Rb", "2a", 0.2342, 0, 0.0104], ["Mn", "2a", 0.255, 0.5082, 0.7052], ["Cm", "2a", 0.2627, 0.0478, 0.4999], ["W", "2a", 0.2269, 0.499, 0.2683], ["O", "2a", 0.053, 0.186, 0.7382], ["O", "2a", 0.0544, 0.2065, 0.2595], ["O", "2a", 0.1534, 0.4679, 0.4912], ["O", "2a", 0.2935, 0.5101, 0.0834], ["O", "2a", 0.4396, 0.7636, 0.335], ["O", "2a", 0.4881, 0.7918, 0.6639]], "relaxed_in": "r²SCAN+U (U = 1.7 eV on Mn and 3 eV on W)", "starting_structure": "a guess, made by putting other elements into another crystal's structure, with its cell estimated from like compounds, by learned potentials and a fit to DFT's volumes"}, "values": {"filled_shells": {"Rb 4p": {"electrons_per_atom": 6.0, "centre_eV": -10.46, "lower_mark_eV": -10.7, "upper_mark_eV": -10.1}, "Mn 3d": {"electrons_per_atom": 5.2, "centre_eV": -2.81, "lower_mark_eV": -5.2, "upper_mark_eV": -0.6}, "Cm 6d": {"electrons_per_atom": 1.2, "centre_eV": -4.12, "lower_mark_eV": -6.1, "upper_mark_eV": -1.9}, "Cm 5f": {"electrons_per_atom": 7.1, "centre_eV": -1.59, "lower_mark_eV": -3.0, "upper_mark_eV": -1.0}, "W 5d": {"electrons_per_atom": 3.0, "centre_eV": -5.46, "lower_mark_eV": -6.4, "upper_mark_eV": -3.7}, "O 2p": {"electrons_per_atom": 5.0, "centre_eV": -3.66, "lower_mark_eV": -5.9, "upper_mark_eV": -1.6}}, "shares_within_0.3_eV_of_the_valence_band_top_percent": {"Mn 3d": 49, "O 2p": 41, "W 5d": 4, "Cm 6d": 1, "the rest": 5}, "shares_within_0.3_eV_of_the_conduction_band_bottom_percent": {"W 5d": 57, "O 2p": 20, "Mn 3d": 5, "Cm 5f": 3, "Cm 6d": 3, "the rest": 12}, "shares_of_the_highest_filled_state_percent": {"Mn 3d": 48, "O 2p": 43, "W 5d": 3, "Cm 6d": 1, "Cm 5f": 1, "the rest": 4}, "shares_of_the_lowest_empty_state_percent": {"W 5d": 62, "O 2p": 14, "Mn 3d": 13, "Cm 6d": 5, "the rest": 6}, "other_spins_edge_below_the_valence_band_top_eV": 0.75, "other_spins_edge_above_the_conduction_band_bottom_eV": 0.12, "top_and_bottom_have_opposite_spins": true}, "ground_state": {"method": "r²SCAN+U", "program": "our DFT code", "energy_above_hull_meV_per_atom": 12, "magnetic_order": "ferrimagnetic", "kind_of_order_is_decided_in_this_method": false}, "notes_on_the_results": {"notes": ["The highest energy at which Rb 4p holds most of the states is −10.17 eV, and the next band begins 3.25 eV above that.", "The remaining notes are on the crystal's structure and ground state.", "The magnetic order is undecided, since the lowest states are too close to rank with confidence."]}, "run_times": {"this_property": ["Our DFT code, r²SCAN+U single point with density of states (20 atoms, 75 k-points, 600-point k-mesh for the density of states, spin-polarised): 3.3 min on 16 vCPUs (Intel Xeon)."]}}